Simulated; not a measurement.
{"material": "amorphous La₂Hf₂O₇", "defect": "S in place of O", "method": "These results are calculated by density functional theory, in the hybrid HSE06 unless a key names another functional. The film is modelled by 6 periodic cells, with no surface, which were chosen from 8 for a low energy and a wide gap. First the learned potential PET-MAD-S 1.6 quenched them from the melt at about 80 K/ps, with springs to keep hot anions from pairing. r²SCAN then aged each by keeping whichever of over 100 local disturbances lowered it, and r²SCAN+rVV10 relaxed it to zero stress. Plain r²SCAN then relaxed its atoms once more. Each site is a random O atom of a cell. The film only relaxes about the defect, and isn't melted or annealed with it, so an impurity that was there during growth may be bonded otherwise. Our plane-wave PAW DFT code relaxed each charge at fixed volume and spin, first in r²SCAN (500 eV) from distorted starts and from the neighbouring charges' structures, and then in HSE06 (450 eV) from the best of those, at Γ. Spin–orbit coupling and zero-point motion are left out. Charged cells have Kumagai and Oba's correction, and vertical levels that of Gake et al., both in our own code, with the film's dielectric constants from perturbation theory in r²SCAN, at Γ in one to three of its cells.", "known_error": "In our tests, mostly on vacancies, H and main-group guests in oxides and nitrides, a site's thermodynamic level in HSE06 moved by 0.05 eV in VASP at the same structures (root mean square), by 0.2 in a cell four times as large, and by 0.2 with 60% more starts, which moved a mean of six sites by 0.1. Most hardly moved, and a few by 1 eV or more. Those starts moved HSE06's vertical levels by 0.4 eV, and formation energies in both HSE06 and r²SCAN by 0.2, apart from two sites in Si₃N₄. Where we compared them, HSE06's gaps of such cells lay from about 1.5 eV under measured ones (SiO₂ and AlN) to about 1 over (Nb₂O₅), so whether a level near an edge is in a real film's gap isn't settled.", "check_against_measurements": "In HSE06, eleven vertical levels in amorphous oxides were 0.9 eV from measured absorption, photoemission and detrapping energies (root mean square), which misses our bar of 0.6, though an absorption also has the attraction that these leave out. The error in a change was 1.2 eV, against 2.1 for predicting none. HSE06's thermodynamic levels in two silicate glasses failed against redox potentials in melts: under 80% of pairs were in order, and changes were worse than predicting none. A melt compensates each charge and these cells don't, and the errors follow the defect's charge, by about 1 eV for each unit.", "definitions": "A level is the Fermi level at which two relaxed charges are equal in energy, whatever barrier lies between them. A vertical level keeps the atoms of its first charge, and has no attraction between electron and hole. Each method's edges are its own highest filled and lowest empty levels of the same cell with nothing added. They can be tail states, and they and the film's own traps can lie on the miscoordinated atoms that a fast quench leaves. U is the level at which a charge gains an electron less that at which it loses one. It is given only at sites where every carrier is on or beside the defect, so its mean needn't be the difference of the mean levels. A carrier counts as spread if under about half of it lies in a sphere of 15 atoms' volume. So small a cell can't hold a shallow, hydrogen-like state. A state with no unpaired electron is spin-restricted. Each method has its own state of each charge, which is the lowest that it found, except that one with a spread carrier has to be 0.7 eV lower to count, and one with a carrier trapped elsewhere 0.5 eV. Charges that weren't tried can be lower, as the film itself can trap further carriers. A bond is any contact within 0.45 Å of the covalent radii's sum that no third atom bridges at over 80°. Formation energies have the Fermi level at the method's own valence edge, and exchange atoms with orthorhombic S₈ and O₂ molecules. They leave out what the glass itself gained, where undoing the defect shows a gain. An atom's spin or share is that in its Voronoi cell.", "charges_tried": ["+2", "+1", "0", "−1"], "site": "3 of 6", "place_angstrom": [0.65, 0.71, 9.46], "bonds_of_the_O_that_was_there_in_r2scan": "La at 2.19, La at 2.25, La at 2.27, La at 2.54 Å", "the_host_cells_atoms_by_number_of_bonds_in_r2scan": {"Hf": {"5": 3, "6": 16, "7": 1}, "La": {"5": 1, "6": 3, "7": 7, "8": 8, "9": 1}, "O": {"3": 20, "4": 47, "5": 3}}, "structure_before_relaxing_made_from_the_r2scan_host": {"lattice_angstrom": [[11.878, 0.213, 0.035], [0.215, 11.761, 0.107], [0.031, 0.102, 11.601]], "positions_angstrom": {"Hf1": [8.32, 0.22, 1.72], "Hf2": [8.9, 5.42, 9.93], "Hf3": [9.6, 3.2, 1.26], "Hf4": [8.86, 8.99, 3.37], "Hf5": [3.09, 10.81, 6.84], "Hf6": [11.25, 7.83, 5.2], "Hf7": [8.63, 0.11, 5.78], "Hf8": [8.34, 3.37, 7.38], "Hf9": [8.2, 1.29, 10.08], "Hf10": [3.01, 11.13, 1.53], "Hf11": [10.87, 5.51, 7.36], "Hf12": [6.69, 7.65, 9.82], "Hf13": [4.72, 1.98, 1.8], "Hf14": [6.96, 2.97, 3.93], "Hf15": [0.87, 2.73, 1.65], "Hf16": [2.46, 3.64, 7.59], "Hf17": [12.36, 8.85, 8.2], "Hf18": [5.81, 8.55, 2.03], "Hf19": [3.46, 4.99, 1.31], "Hf20": [4.3, 4.86, 4.51], "La21": [11.92, 11.23, 11.11], "La22": [5.7, 1.19, 7.35], "La23": [5.98, 11.13, 4.28], "La24": [7.05, 5.65, 1.49], "La25": [11.6, 6.52, 1.8], "La26": [3.09, 8.28, 11.35], "La27": [5.18, 4.05, 9.68], "La28": [0.02, 12.08, 7.2], "La29": [9.1, 9.24, 11.42], "La30": [11.3, 2.83, 9.51], "La31": [7.27, 6.34, 5.54], "La32": [2.79, 1.07, 9.82], "La33": [2.66, 8.25, 4.17], "La34": [1.42, 5.57, 10.1], "La35": [-1.32, 3.19, 4.52], "La36": [8.71, 8.99, 7.62], "La37": [4.11, 7.35, 7.68], "La38": [5.72, 10.82, 10.55], "La39": [2.62, 1.7, 4.64], "La40": [11.44, -0.19, 3.33], "O41": [7.03, 1.4, 5.2], "O42": [1.76, 3.27, 9.64], "O43": [10.84, 7.6, 7.4], "O44": [2.39, 10.52, -0.37], "O45": [8.33, 1.93, 0.34], "O46": [7.36, 10.03, 2.22], "O47": [9.73, 1.57, 2.54], "O48": [10.02, 0.65, 9.77], "O49": [0.94, 5.0, 7.61], "O50": [10.21, 10.87, 1.39], "O51": [1.02, 7.27, 0.22], "O52": [3.57, 5.73, 11.05], "O53": [6.6, 7.38, 7.77], "O54": [8.24, 3.83, 5.38], "O55": [6.61, 1.35, 2.47], "O56": [8.28, 1.33, 7.6], "O57": [9.63, 7.95, 1.83], "O58": [4.84, 8.41, 9.79], "O59": [9.13, 5.0, 0.32], "O60": [3.68, 9.11, 6.22], "O61": [1.93, 9.9, 2.62], "O62": [4.82, 9.22, 3.61], "O63": [3.64, 5.18, 8.39], "O64": [3.09, 3.83, 5.69], "O65": [1.45, 10.37, 8.0], "O66": [6.83, 5.65, 10.36], "O67": [10.8, 9.4, 4.0], "O68": [7.43, 9.58, 9.54], "O69": [8.7, 3.3, 9.53], "O70": [5.19, 3.88, 1.0], "O71": [4.59, 9.8, 0.91], "O72": [10.36, 1.11, 5.24], "O73": [10.9, 5.29, 9.55], "O74": [10.77, 5.75, 5.37], "O75": [11.31, 2.68, 0.22], "O76": [8.23, 3.85, 2.61], "O77": [10.13, 10.65, 6.89], "O78": [1.21, 0.68, 1.27], "O79": [7.32, 10.61, 6.35], "O80": [3.87, 0.41, 2.86], "O81": [4.89, 2.86, 3.86], "O82": [4.78, 6.4, 5.62], "O83": [0.61, 7.05, 3.71], "O84": [8.97, 8.03, 5.23], "O85": [11.13, 9.45, 9.7], "O86": [3.12, 5.68, 3.22], "O87": [3.99, 2.48, 8.36], "O88": [1.44, 4.62, 0.89], "O89": [6.41, 3.6, 7.66], "O90": [7.94, 11.42, 11.49], "O91": [1.64, 11.42, 5.45], "O92": [8.78, 5.41, 7.77], "O93": [8.81, 7.41, 9.81], "O94": [6.26, 4.95, 3.9], "O95": [1.96, 7.69, 9.03], "O96": [2.93, 2.95, 2.04], "O97": [4.73, 6.87, 1.54], "O98": [4.23, 11.32, 8.5], "O99": [11.12, 4.16, 2.37], "O100": [0.59, 2.06, 3.55], "O101": [10.52, 3.43, 7.15], "O102": [0.98, 8.34, 6.09], "O103": [6.22, 1.19, 9.64], "O104": [4.39, 12.73, 11.95], "O105": [6.98, 8.09, 11.87], "O106": [1.58, 1.91, 6.97], "O107": [7.24, 7.52, 3.21], "O108": [8.74, 11.14, 3.92], "O109": [4.19, 0.26, 5.72], "S110": [0.65, 0.71, 9.46]}}, "gap_in_hse06_ev": 5.34, "gap_in_r2scan_ev": 4.25, "levels": [{"charges": "+2/+1", "above_valence_edge_in_hse06_ev": 3.34, "below_conduction_edge_in_hse06_ev": 2.0, "above_valence_edge_in_r2scan_ev": 2.37}, {"charges": "+1/0", "above_valence_edge_in_hse06_ev": 2.12, "below_conduction_edge_in_hse06_ev": 3.22, "above_valence_edge_in_r2scan_ev": 1.44}, {"charges": "0/−1", "above_valence_edge_in_hse06_ev": 5.03, "below_conduction_edge_in_hse06_ev": 0.31, "above_valence_edge_in_r2scan_ev": 4.15, "notes_on_hse06": ["Here the spin changes on the atoms beside the S, and hardly on the S itself."]}, {"charges": "+2/0", "above_valence_edge_in_hse06_ev": 2.73, "below_conduction_edge_in_hse06_ev": 2.61, "above_valence_edge_in_r2scan_ev": 1.9}], "vertical_levels": [{"from_charge": "+1", "to_charge": "+2", "above_valence_edge_in_hse06_ev": 0.51, "below_conduction_edge_in_hse06_ev": 4.84}, {"from_charge": "+1", "to_charge": "0", "above_valence_edge_in_hse06_ev": 3.67, "below_conduction_edge_in_hse06_ev": 1.68}, {"from_charge": "0", "to_charge": "+1", "above_valence_edge_in_hse06_ev": 0.88, "below_conduction_edge_in_hse06_ev": 4.47}, {"from_charge": "−1", "to_charge": "0", "above_valence_edge_in_hse06_ev": 4.3, "below_conduction_edge_in_hse06_ev": 1.04}], "u_by_charge_in_hse06_ev": {"+1": -1.22, "0": 2.91}, "states_in_hse06": [{"charge": "+2", "unpaired_electrons": 0, "carriers": "on or beside the defect", "lowest_of_the_charges_tried_at_fermi_levels": "below 2.73 eV", "formation_energy_in_r2scan_ev": 0.11, "correction_included_in_hse06_ev": 0.37, "bonds_of_the_added_S": "O at 1.70, La at 2.76, La at 2.85, La at 3.04 Å", "new_bonds_between_anions": ["O48–S110 at 1.70 Å"], "unpaired_electrons_tried_in_either_method": [0, 2], "starts": {"HSE06": 2, "r²SCAN": 17}, "largest_force_ev_per_angstrom": 0.008, "relaxed_positions_of_atoms_that_moved_over_0.15_angstrom": {"Hf4": [9.01, 9.08, 3.25], "Hf9": [8.3, 1.28, 9.96], "Hf16": [2.47, 3.52, 7.77], "Hf20": [4.26, 4.73, 4.64], "La21": [12.18, 9.87, 12.01], "La25": [11.68, 6.42, 2.01], "La26": [3.4, 8.12, 11.39], "La27": [5.12, 3.97, 9.8], "La30": [11.41, 3.05, 9.39], "La32": [2.42, 0.88, 9.9], "La39": [2.68, 1.6, 4.48], "La40": [11.31, -0.07, 3.37], "O42": [1.81, 3.27, 9.95], "O44": [2.36, 10.29, -0.29], "O47": [9.78, 1.52, 2.4], "O48": [10.26, 0.68, 9.29], "O49": [0.84, 4.75, 7.79], "O50": [10.08, 10.63, 1.68], "O51": [1.12, 7.41, 0.4], "O57": [9.86, 7.96, 1.77], "O61": [1.82, 10.03, 2.55], "O64": [3.06, 3.56, 5.82], "O65": [1.43, 10.47, 8.17], "O75": [11.34, 3.11, 0.16], "O78": [1.43, 0.82, 0.96], "O83": [0.68, 7.17, 3.79], "O85": [11.2, 9.23, 9.94], "O86": [3.13, 5.57, 3.34], "O87": [3.93, 2.36, 8.58], "O88": [1.49, 4.72, 1.03], "O90": [8.17, 11.41, 11.36], "O91": [1.69, 11.57, 5.6], "O102": [0.97, 8.49, 6.18], "O106": [1.29, 1.78, 7.83], "S110": [-0.51, 0.34, 10.53]}}, {"charge": "+1", "unpaired_electrons": 1, "carriers": "on or beside the defect", "formation_energy_in_r2scan_ev": 2.48, "correction_included_in_hse06_ev": 0.11, "bonds_of_the_added_S": "Hf at 2.72, La at 2.77, La at 2.99, La at 3.00, La at 3.38 Å", "atoms_with_most_spin": [{"atom": "O48", "spin": 0.49, "from_the_added_atom_angstrom": 2.3, "bonds": "Hf at 2.04, La at 2.54, La at 2.60 Å"}, {"atom": "S110", "spin": 0.4}], "unpaired_electrons_tried_in_either_method": [1], "starts": {"HSE06": 1, "r²SCAN": 22}, "largest_force_ev_per_angstrom": 0.025, "relaxed_positions_of_atoms_that_moved_over_0.15_angstrom": {"Hf4": [8.99, 9.06, 3.26], "Hf6": [11.25, 7.98, 5.24], "Hf9": [8.33, 1.06, 9.94], "Hf16": [2.49, 3.56, 7.76], "Hf20": [4.29, 4.76, 4.64], "La21": [12.14, 10.0, 11.87], "La26": [3.36, 8.15, 11.46], "La27": [5.17, 3.92, 9.79], "La29": [8.94, 9.31, 11.31], "La30": [11.44, 3.09, 9.4], "La32": [2.41, 0.85, 9.76], "La36": [8.68, 9.17, 7.69], "La39": [2.7, 1.66, 4.45], "La40": [11.36, -0.02, 3.3], "O42": [1.81, 3.29, 9.92], "O45": [8.51, 1.8, 0.21], "O48": [9.04, -0.75, 9.34], "O49": [0.88, 4.83, 7.76], "O50": [10.09, 10.73, 1.53], "O51": [1.08, 7.49, 0.37], "O57": [9.79, 8.0, 1.74], "O61": [1.93, 9.81, 2.49], "O64": [3.12, 3.59, 5.83], "O65": [1.45, 10.5, 8.11], "O68": [7.22, 9.53, 9.55], "O69": [8.86, 3.27, 9.47], "O75": [11.39, 2.86, 0.18], "O77": [10.15, 10.64, 6.7], "O78": [1.24, 0.7, 1.48], "O85": [11.35, 9.11, 9.92], "O86": [3.12, 5.56, 3.36], "O87": [3.93, 2.35, 8.56], "O88": [1.46, 4.73, 1.02], "O90": [7.78, 11.43, 11.57], "O91": [1.68, 11.6, 5.53], "O100": [0.6, 2.22, 3.61], "O103": [6.39, 1.19, 9.61], "O106": [1.32, 1.82, 7.77], "S110": [-0.9, 0.2, 9.91]}}, {"charge": "0", "unpaired_electrons": 0, "lowest_of_the_charges_tried_at_fermi_levels": "above 2.73 eV and below 5.03 eV", "formation_energy_in_r2scan_ev": 3.91, "bonds_of_the_added_S": "La at 2.67, La at 2.87, Hf at 2.88, La at 2.96, La at 3.05 Å", "unpaired_electrons_tried_in_either_method": [0], "starts": {"HSE06": 1, "r²SCAN": 13}, "largest_force_ev_per_angstrom": 0.045, "relaxed_positions_of_atoms_that_moved_over_0.15_angstrom": {"Hf4": [8.97, 9.05, 3.24], "Hf9": [8.4, 0.93, 9.87], "Hf12": [6.56, 7.52, 9.77], "Hf16": [2.51, 3.55, 7.76], "Hf20": [4.3, 4.76, 4.64], "La21": [12.09, 10.05, 11.77], "La26": [3.32, 8.17, 11.49], "La27": [5.18, 3.87, 9.79], "La29": [8.85, 9.31, 11.29], "La30": [11.45, 3.13, 9.39], "La32": [2.37, 0.85, 9.76], "La36": [8.64, 9.23, 7.78], "La39": [2.69, 1.66, 4.47], "La40": [11.38, -0.03, 3.31], "O42": [1.84, 3.29, 9.9], "O45": [8.6, 1.74, 0.17], "O48": [8.85, -0.86, 9.28], "O49": [0.89, 4.83, 7.76], "O50": [10.08, 10.71, 1.5], "O51": [1.04, 7.5, 0.33], "O56": [8.51, 1.34, 7.57], "O58": [4.68, 8.21, 9.72], "O64": [3.14, 3.59, 5.84], "O68": [7.05, 9.45, 9.61], "O69": [8.9, 3.31, 9.44], "O73": [10.87, 5.47, 9.56], "O75": [11.41, 2.96, 0.19], "O77": [10.16, 10.62, 6.69], "O78": [1.24, 0.71, 1.52], "O84": [9.01, 8.1, 5.1], "O85": [11.29, 9.12, 9.87], "O86": [3.1, 5.55, 3.38], "O87": [3.95, 2.33, 8.55], "O88": [1.46, 4.75, 1.04], "O90": [7.76, 11.41, 11.59], "O91": [1.67, 11.6, 5.52], "O97": [4.59, 6.89, 1.69], "O100": [0.61, 2.25, 3.63], "O103": [6.44, 1.18, 9.59], "O105": [6.84, 7.93, 11.89], "O106": [1.35, 1.83, 7.71], "S110": [-0.62, 0.33, 9.96]}}, {"charge": "−1", "unpaired_electrons": 1, "carriers": "on or beside the defect", "lowest_of_the_charges_tried_at_fermi_levels": "above 5.03 eV", "formation_energy_in_r2scan_ev": 8.07, "correction_included_in_hse06_ev": 0.02, "bonds_of_the_added_S": "La at 2.73, La at 2.81, Hf at 2.89, La at 2.95, La at 2.98 Å", "atoms_with_most_spin": [{"atom": "La30", "spin": 0.31, "from_the_added_atom_angstrom": 2.7, "bonds": "O at 2.42, O at 2.46, O at 2.49, O at 2.61, O at 2.61, O at 2.66, O at 2.71, S at 2.73 Å"}, {"atom": "La28", "spin": 0.1, "from_the_added_atom_angstrom": 3.0, "bonds": "O at 2.37, O at 2.39, O at 2.39, O at 2.42, O at 2.56, S at 2.95, O at 3.08, O at 3.15 Å"}], "unpaired_electrons_tried_in_either_method": [1], "starts": {"HSE06": 1, "r²SCAN": 17}, "largest_force_ev_per_angstrom": 0.03, "relaxed_positions_of_atoms_that_moved_over_0.15_angstrom": {"Hf4": [8.98, 9.06, 3.21], "Hf6": [11.23, 7.98, 5.23], "Hf9": [8.45, 0.95, 9.86], "Hf12": [6.56, 7.54, 9.75], "Hf16": [2.53, 3.54, 7.77], "Hf20": [4.29, 4.77, 4.64], "La21": [12.09, 10.06, 11.82], "La26": [3.31, 8.15, 11.46], "La27": [5.17, 3.88, 9.77], "La28": [-0.19, 12.11, 7.25], "La29": [8.89, 9.32, 11.24], "La30": [11.48, 3.17, 9.38], "La32": [2.34, 0.88, 9.81], "La36": [8.63, 9.23, 7.75], "La38": [5.63, 10.95, 10.54], "La39": [2.68, 1.65, 4.48], "La40": [11.41, -0.02, 3.39], "O42": [1.98, 3.27, 9.91], "O45": [8.61, 1.75, 0.16], "O48": [8.87, -0.85, 9.22], "O49": [0.88, 4.78, 7.8], "O50": [10.06, 10.68, 1.54], "O51": [1.06, 7.5, 0.36], "O56": [8.51, 1.34, 7.53], "O57": [9.75, 7.97, 1.71], "O58": [4.68, 8.22, 9.71], "O64": [3.12, 3.61, 5.82], "O68": [7.05, 9.47, 9.59], "O69": [8.88, 3.32, 9.43], "O73": [10.86, 5.57, 9.54], "O75": [11.43, 2.98, 0.2], "O77": [10.14, 10.61, 6.65], "O78": [1.27, 0.72, 1.53], "O84": [8.99, 8.11, 5.08], "O85": [11.28, 9.12, 9.91], "O86": [3.1, 5.56, 3.36], "O87": [4.0, 2.33, 8.5], "O88": [1.47, 4.75, 1.05], "O90": [7.8, 11.41, 11.57], "O91": [1.63, 11.62, 5.52], "O93": [8.66, 7.43, 9.74], "O97": [4.62, 6.87, 1.66], "O100": [0.6, 2.26, 3.64], "O101": [10.52, 3.56, 6.99], "O103": [6.47, 1.17, 9.58], "O105": [6.85, 7.95, 11.87], "O106": [1.37, 1.81, 7.72], "S110": [-0.58, 0.33, 10.09]}}]}